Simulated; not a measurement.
{"formula": "SrSbAsO6", "space_group": "P312", "property": "lattice thermal conductivity", "of": {"temperature_K": 300}, "method": {"name": "the phonons' Boltzmann equation with three-phonon, four-phonon and isotope scattering, and wave-like tunnelling between branches, on forces from r²SCAN", "program": "The DFT code, phono3py 4.13 and FourPhonon 1.3, with our own scripts for the force constants", "known_error": "In our test of r²SCAN near 300 K on 44 crystals that are bonded in three dimensions, it lay typically 13% above single crystals' measured values and 50% above polycrystals', and one in ten was off by a factor of 2."}, "notes": ["Sb and As are ordered here on sites with like surroundings, over which a real sample may mix them at random. The conductivity is the ordered model's. Scattering by disorder is left out, so the disordered alloy's may be several times lower, above all where it mixes unlike masses.", "The conductivity is a mean over directions, for the perfect lattice as it is at 0 K, whether or not that survives to this temperature.", "The force constants were fitted to the forces in 158 randomly displaced supercells, with Born charges found by perturbation theory with r²SCAN.", "The strongest bonds set the cubic forces' share, which says little of a loosely held atom.", "The carriers' medians are weighted by the heat that each mode carries, and that of the free path needn't be the product of the other two. These medians follow whichever modes still carry the heat, so more scattering can raise them.", "The carriers' speed along a direction is only its part that way, and the figures that name no direction are of the mean.", "Branches are counted from the lowest at each wavevector.", "The phonons' mesh has 1,089 wavevectors, and a listed mode's share of the heat is that of all its equivalent wavevectors together. The modes nearest Γ also stand for the longer waves that the mesh misses, so their shares, and those of the lowest frequencies, depend on the mesh.", "Tunnelling between branches is in the conductivity, and is left out of the shares of the heat and of the medians.", "The grains' walls are taken to scatter every phonon. The values by axis within one grain include tunnelling.", "Wavevectors q are in the reciprocal axes of the conventional cell.", "The values leave out spin–orbit coupling.", "The remaining notes are on the crystal's structure and ground state.", "The gap in r²SCAN is typically 20 to 30% too narrow, by our tests."], "values": {"conductivity_W_per_m_K": 9.6, "conductivity_by_axis_W_per_m_K": {"a": 12, "b": 12, "c": 5.4}, "isotopically_pure_conductivity_W_per_m_K": 9.6, "conductivity_in_100_nm_grains_W_per_m_K": 6.5, "conductivity_by_axis_within_one_100_nm_grain_W_per_m_K": {"a": 8.0, "b": 8.0, "c": 3.4}, "frequency_below_which_heat_is_carried_in_100_nm_grains_cm-1": {"50%": 90, "90%": 287}, "percent_of_heat_by_the_lowest_three_branches_in_100_nm_grains": 70, "lattice_thermal_diffusivity_mm2_per_s": 4.3, "isochoric_heat_capacity_MJ_per_m3_K": 2.22, "heat_carriers": {"median_free_path_nm": 34, "median_speed_km_per_s": 3.1, "median_lifetime_ps": 12, "percent_of_heat_capacity_that_carries_half_the_heat": 2.2}, "heat_carriers_along_the_best_direction": {"median_speed_km_per_s": 2.4, "median_lifetime_ps": 12, "percent_of_heat_capacity_that_carries_half_the_heat": 1.3}, "heat_carriers_along_the_worst_direction": {"median_speed_km_per_s": 1.7, "median_lifetime_ps": 14, "percent_of_heat_capacity_that_carries_half_the_heat": 0.72}, "frequency_below_which_heat_is_carried_cm-1": {"50%": 79, "90%": 205}, "percent_of_heat_by_frequency_cm-1": {"0 to 50": 24, "50 to 100": 46, "100 to 150": 14, "150 to 200": 6, "200 to 250": 3, "250 to 300": 1, "300 to 350": 3, "over 350": 3}, "percent_of_heat_by_branch": {"1": 21, "2": 27, "3": 31, "4": 3, "5": 2, "6": 2, "7 to 27": 15}, "modes_that_carry_the_most_heat": [{"branch": 3, "at": "q = (1/11, 0, 0)", "equivalent_wavevectors": 6, "frequency_cm-1": 49, "speed_km_per_s": 7.0, "lifetime_ps": 40, "percent_of_heat": 6.7}, {"branch": 2, "at": "q = (1/11, 0, 1/9)", "equivalent_wavevectors": 12, "frequency_cm-1": 33, "speed_km_per_s": 3.3, "lifetime_ps": 55, "percent_of_heat": 3.6}, {"branch": 3, "at": "q = (1/11, 0, 1/9)", "equivalent_wavevectors": 12, "frequency_cm-1": 57, "speed_km_per_s": 6.3, "lifetime_ps": 13, "percent_of_heat": 3.1}, {"branch": 1, "at": "q = (1/11, 0, 1/9)", "equivalent_wavevectors": 12, "frequency_cm-1": 31, "speed_km_per_s": 3.8, "lifetime_ps": 28, "percent_of_heat": 2.6}, {"branch": 3, "at": "q = (1/11, 1/11, 0)", "equivalent_wavevectors": 6, "frequency_cm-1": 83, "speed_km_per_s": 6.5, "lifetime_ps": 22, "percent_of_heat": 2.4}, {"branch": 3, "at": "q = (0, 0, 1/9)", "equivalent_wavevectors": 2, "frequency_cm-1": 34, "speed_km_per_s": 4.8, "lifetime_ps": 78, "percent_of_heat": 2.3}, {"branch": 3, "at": "q = (2/11, 0, 1/9)", "equivalent_wavevectors": 12, "frequency_cm-1": 97, "speed_km_per_s": 5.8, "lifetime_ps": 11, "percent_of_heat": 1.7}, {"branch": 3, "at": "q = (2/11, 0, 0)", "equivalent_wavevectors": 6, "frequency_cm-1": 95, "speed_km_per_s": 6.1, "lifetime_ps": 18, "percent_of_heat": 1.6}], "heat_capacity_weighted_anharmonic_linewidth_percent_of_frequency": 0.98, "cubic_forces_at_classical_thermal_displacements_percent_of_harmonic": 12, "four_phonon_percent_of_heat_carrying_phonons_scattering": 5, "tunnelling_percent_of_conductivity": 2}, "structure": {"cell": {"a": 5.088, "c": 5.422}, "sites": [["Sr", "1a", 0, 0, 0], ["Sb", "1d", "1/3", "2/3", 0.5], ["As", "1f", "2/3", "1/3", 0.5], ["O", "6l", 0.3896, 0.0204, 0.3031]], "relaxed_in": "r²SCAN", "starting_structure": "a calculated one from the Alexandria database"}, "ground_state": {"method": "r²SCAN", "program": "dft", "energy_above_hull_meV_per_atom": 17, "magnetic_order": "none"}, "notes_on_the_results": {"notes": ["The conductivity would be 6% higher without four-phonon scattering, and unchanged in the relaxation-time approximation.", "Our own correction for the longest sound waves, which phono3py's mesh samples poorly, gives 9% of the conductivity.", "By the fitted force constants, the lowest optical mode at Γ is 128 cm⁻¹, moving the atoms mostly perpendicular to c, with 77% of its kinetic energy on Sr; and the lowest mode of the waves that double the cell, at L, is 61 cm⁻¹, moving the atoms mostly perpendicular to c, with 47% of its kinetic energy on Sr, 24% on Sb, 18% on O and 11% on As. A mode can be low because its atoms are heavy, so these shares needn't show which atom is held most loosely.", "A separate calculation of its harmonic spectrum, by frozen waves, found no imaginary mode at its own wavevectors."]}, "run_times": {"this_property": ["Drawing of randomly displaced supercells: 2 s on 4 vCPUs (AMD EPYC).", "r²SCAN single point, 160 runs: from 8 s (27 atoms, 2×2×2 k-mesh) to 29 s (45 atoms, 9 k-points) on 4 vCPUs (AMD EPYC), summing to 42 min.", "r²SCAN single point, 2 runs (45 atoms, 12 k-points): 10 to 11 s each on 16 vCPUs (AMD EPYC).", "r²SCAN DFPT permittivity and Born charges with their ground state (9 atoms, 81 k-points, further k-points of its own for the field's response): 14 s on 4 vCPUs (AMD EPYC).", "phono3py and FourPhonon, phonon Boltzmann transport with three-phonon scattering and randomly sampled four-phonon processes, after a fit of force constants to given forces (9 atoms, 1,089 three-phonon q-points): 4.6 min on 16 vCPUs (AMD EPYC).", "Together these used 4.2 vCPU-hours."]}}